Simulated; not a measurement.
{"formula": "Sc8IrAg2", "space_group": "C2/m", "property": "magnetic ground state among collinear orders", "method": {"name": "r²SCAN", "program": "dft", "known_error": "On metals with no moment on V to Ni or in an f shell in our tests, it told rightly whether a magnet has a net moment or is an antiferromagnet in 4 of 7, gave moments to 7 of 18 that have no magnetic order, and made weak magnets' moments several times too large. Its competing phases and elements may have used any of our builds. Put on one zero, their energies agreed within 0.13 meV per atom in nine of ten, but about one magnetic run in fifty ended in another state."}, "notes": ["The moments are spins alone, and a site's is that within a sphere whose radius is about 0.4 of its atom's shortest bond.", "A label such as Sc1 counts that element's sites, in the structure's order.", "The values with spin–orbit coupling rest on a further run, with no atom moved and the spins started along c. All the others leave it out.", "The polarisation is averaged over about 0.1 eV."], "caution": "Some of these results are doubtful; see the notes after them.", "structure": {"cell": {"a": 16.027, "b": 4.864, "c": 6.421, "beta": 109.22}, "sites": [["Sc", "4i", 0.093, 0, 0.4358], ["Sc", "4i", 0.1616, 0, 0.9633], ["Sc", "4i", 0.305, 0, 0.7068], ["Sc", "4i", 0.4745, 0, 0.2113], ["Ir", "2a", 0, 0, 0], ["Ag", "4i", 0.3179, 0, 0.2978]], "relaxed_in": "r²SCAN", "starting_structure": "a calculated one from the Alexandria database"}, "values": {"magnetic_order": "ferromagnetic", "kind_of_order_is_decided_in_this_method": false, "net_moment_μB_per_formula_unit": 0.82, "magnetisation_T": 0.04, "site_moments_μB": {"Sc1": 0.16, "Sc4": 0.08}, "spin_polarisation_at_fermi_level_percent": 44, "with_spin_orbit": {"sizes_of_spin_moments_μB": {"Sc": {"from": 0.01, "to": 0.16}}, "net_spin_moment_μB_per_formula_unit": 0.85}, "without_it_on_the_same_k_points": {"sizes_of_spin_moments_μB": {"Sc": {"from": 0.01, "to": 0.16}}, "net_spin_moment_μB_per_formula_unit": 0.84}, "list_of_orders": [{"order": "parallel spins", "energy_meV_per_magnetic_atom": 0}, {"order": "spins opposed in none of the Sc1–Sc1 pairs at 4.86 Å and 1/3 at 5.40 Å", "energy_meV_per_magnetic_atom": 1.7}, {"order": "spins opposed in all of the Sc1–Sc1 pairs at 4.86 Å (0.2 μB on only half of the Sc)", "energy_meV_per_magnetic_atom": 11.7}, {"order": "spins opposed in all of the Sc1–Sc1 pairs at 4.86 Å and 2/3 at 5.40 Å", "energy_meV_per_magnetic_atom": 12.4}]}, "ground_state": {"method": "r²SCAN", "program": "dft", "energy_above_hull_meV_per_atom": 12}, "notes_on_the_results": {"notes": ["By their coarse meshes of k-points, the list's energies can be several meV off.", "The magnetic order is undecided, since the lowest states are too close to rank with confidence. One of them has opposed spins and no net moment, and the values are for another. DFT often gives a metal weak moments that the real one lacks, so this one's may not be real.", "No state is clearly lower than this one, of those found from 14 collinear starts. The list's distances and energies, per magnetic atom, are from rougher runs with fewer k-points, on the structure relaxed from parallel spins. With the full k-points, and relaxed only where that promised a gain, the best other state lies 0.9 meV per magnetic atom higher. The list leaves out the state without moments, which lies at +17.9. One rougher run, whose opposed spins are slight within the atomic spheres, ended 0.5 meV per magnetic atom above parallel spins, and isn't counted among the other states. The atoms that count as magnetic here are 1/4 of the Sc."]}}